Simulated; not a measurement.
{"material": "amorphous Fe₄₁P₂₂Zr₁₉Co₁₈", "nominal_atomic_percent": {"Co": 18.0, "Fe": 41.0, "P": 22.0, "Zr": 19.0}, "how_its_cells_were_made": "The learned potential PET-OMat-S 1.0 cooled 4 melts of about 100 atoms (starting temperature 1900 to 2000 K) at 20 to 22 K/ps, with its pressure corrected to DFT's, to 45% of their starting temperature, and then to 300 K in a few ps. VASP, in r²SCAN at one k-point, with collinear spin from a ferromagnetic start, then relaxed each glass's atoms and volume at 0 K. So fast a quench leaves more disorder than a real glass has, and the composition may really crystallise or unmix.", "cell": "Number 1 of 4. One cell's values scatter about the glass's.", "atoms_in_the_cell": {"Co": 18, "Fe": 41, "P": 22, "Zr": 19}, "structure": {"method": "A learned potential's quench, relaxed in r²SCAN by VASP.", "cubic_cell_side_angstrom": 11.1, "positions_angstrom": {"Co": [[3.43, 9.94, 9.04], [1.86, 8.12, 8.53], [10.8, 9.51, 8.37], [1.38, 0.53, 8.42], [6.07, 2.85, 3.93], [5.9, 0.48, 2.44], [4.62, 4.42, 8.39], [10.74, 2.61, 5.36], [9.24, 5.22, 1.9], [6.42, 5.49, 5.36], [9.89, 2.79, 3.02], [1.15, 2.35, 3.53], [9.15, 7.62, 9.48], [6.62, 5.3, 1.11], [10.94, 4.97, 6.8], [10.29, 4.52, 10.77], [6.09, 8.86, 3.25], [1.29, 9.99, 10.51]], "Fe": [[7.35, 3.03, 1.75], [1.81, 1.14, 5.94], [9.01, 5.4, 8.57], [5.86, 8.95, 7.79], [1.94, 3.56, 5.44], [5.23, 10.08, 5.13], [0.92, 6.37, 2.31], [0.81, 2.68, 7.47], [8.03, 4.21, 3.76], [9.87, 9.55, 10.98], [5.06, 6.5, 7.09], [3.94, 0.06, 6.94], [11.08, 8.77, 1.96], [7.37, 6.82, 3.58], [3.38, 3.73, 3.47], [7.01, 10.91, 6.67], [1.46, 9.85, 6.84], [4.78, 2.96, 1.72], [0.53, 6.03, 9.22], [5.36, 7.27, 1.7], [9.9, 2.15, 9.71], [10.51, 6.89, 0.52], [9.17, 3.17, 7.38], [3.69, 8.61, 6.74], [8.72, 10.83, 9.01], [8.61, 4.88, 6.01], [3.35, 2.59, 7.31], [3.68, 9.64, 2.86], [8.48, 9.08, 7.35], [5.63, 4.96, 3.18], [3.17, 5.83, 9.73], [8.47, 2.11, 5.2], [10.69, 7.27, 7.39], [6.54, 8.13, 5.66], [7.72, 6.92, 7.29], [8.24, 1.15, 2.97], [4.3, 4.37, 5.61], [0.54, 3.91, 1.64], [9.14, 7.17, 5.35], [4.63, 2.59, 9.87], [5.42, 9.03, 10.36]], "P": [[7.97, 1.56, 8.25], [1.29, 5.61, 0.16], [4.91, 4.6, 10.76], [4.04, 7.77, 8.88], [2.24, 5.61, 4.18], [7.55, 9.15, 9.68], [9.55, 10.45, 2.14], [6.77, 4.9, 7.66], [9.45, 2.89, 0.78], [10.76, 0.19, 9.73], [9.81, 7.13, 3.03], [10.37, 9.24, 5.99], [1.8, 10.07, 1.68], [8.5, 5.86, 10.9], [6.56, 0.8, 4.62], [2.86, 9.93, 4.98], [6.0, 1.65, 0.35], [3.37, 1.05, 9.03], [2.47, 2.5, 1.68], [0.23, 8.12, 9.95], [10.82, 3.99, 8.77], [5.36, 9.63, 1.34]], "Zr": [[4.31, 7.2, 4.38], [6.28, 6.62, 9.72], [0.27, 1.05, 1.09], [1.98, 3.29, 10.07], [2.35, 5.86, 7.07], [8.32, 9.8, 4.38], [10.78, 4.92, 4.23], [3.39, 5.4, 1.57], [3.84, 1.27, 4.15], [8.25, 0.54, 0.23], [10.1, 0.57, 6.93], [0.99, 7.88, 4.63], [6.06, 2.56, 6.68], [2.88, 8.12, 0.3], [7.34, 3.53, 9.96], [8.0, 8.15, 1.16], [3.63, 0.4, 0.49], [0.5, 10.91, 3.98], [5.89, 0.29, 9.15]]}}, "density": {"method": "The volume that VASP's r²SCAN gave after the learned potential's quench.", "known_error": "Against 31 measured amorphous metals it was 3% high on average, and its root-mean-square error in a change was 9%.", "g_per_cm3": 7.0}}